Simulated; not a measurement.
{"formula": "KCl", "space_group": "Fm-3m", "property": "the electronic permittivity and Born charges in a chosen functional, on the same structure", "method": {"name": "the electrons' response, starting from the crystal as relaxed in r²SCAN+rVV10", "program": "our DFT code", "settings": {"functional": "r2scan"}, "run_in": "r²SCAN", "as_run": ["Our DFT code calculated the response to a field by perturbation theory in r²SCAN, on the structure from r²SCAN+rVV10."], "by_quantity": ["birefringence: r²SCAN, on the structure from r²SCAN+rVV10, of the electrons alone, at long wavelengths; in size", "electronic permittivity: r²SCAN, on the structure from r²SCAN+rVV10", "refractive index: r²SCAN, on the structure from r²SCAN+rVV10, of the electrons alone, at long wavelengths"], "in_general": "Perturbation theory in the chosen functional, with no U, gives the electrons' response to a uniform field, with local fields and exchange and correlation. The structure and magnetic order stay the ground state's, so a difference between functionals is the electrons' alone. Against about 20 crystals' measurements, the mean permittivity in PBEsol was typically 10% high, in r²SCAN 4% high and in HSE06 2% off, more at narrow gaps. Our DFT code, or in a repeat VASP, gives the permittivity and the Born charges, and our own scripts impose the crystal's symmetry and the charges' sum rule, and take square roots for the indices."}, "notes": ["Our DFT code calculated the response to a field by perturbation theory in r²SCAN, on the structure from r²SCAN+rVV10."], "values": {"electronic_permittivity_in_r²SCAN": 2.28, "refractive_index_in_r²SCAN": 1.508, "birefringence_in_r²SCAN": 0}, "structure": {"cell": {"a": 6.234}, "sites": [["K", "4a", 0, 0, 0], ["Cl", "4b", 0.5, 0.5, 0.5]], "relaxed_in": "r²SCAN+rVV10", "starting_structure": "a measured one from the Crystallography Open Database"}, "notes_on_the_results": {"notes": ["Electronic permittivity ε∞, with the ions held: 2.28. Well below the gap and above the vibrations, the mean gives a refractive index of 1.508.", "Born charges in e, as means over directions: K +1.11, Cl −1.11."]}, "run_times": {"this_calculation": ["Our DFT code, r²SCAN single point (2 atoms, 5×5×5 k-mesh): 2 s on 4 vCPUs (Intel Xeon).", "Our DFT code, r²SCAN DFPT permittivity and Born charges with their ground state (2 atoms, 5×5×5 k-mesh): 7 s on 4 vCPUs (Intel Xeon).", "Together these used 36 vCPU-seconds."]}}